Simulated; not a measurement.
{"formula": "Ti3RhZn2", "space_group": "P4mm", "property": "magnetic ground state among collinear orders", "method": {"name": "r²SCAN", "program": "dft", "known_error": "On metals with no moment on V to Ni or in an f shell in our tests, it told rightly whether a magnet has a net moment or is an antiferromagnet in 4 of 7, gave moments to 7 of 18 that have no magnetic order, and made weak magnets' moments several times too large. Its competing phases and elements may have used any of our builds. Put on one zero, their energies agreed within 0.13 meV per atom in nine of ten, but about one magnetic run in fifty ended in another state."}, "notes": ["The moments are spins alone, and a site's is that within a sphere whose radius is about 0.4 of its atom's shortest bond.", "A label such as Ti3 counts that element's sites, in the structure's order."], "caution": "Some of these results are doubtful; see the notes after them.", "structure": {"cell": {"a": 3.14, "c": 9.252}, "sites": [["Ti", "1a", 0, 0, 0], ["Ti", "1a", 0, 0, 0.3436], ["Ti", "1b", 0.5, 0.5, 0.5263], ["Rh", "1b", 0.5, 0.5, 0.8552], ["Zn", "1a", 0, 0, 0.6963], ["Zn", "1b", 0.5, 0.5, 0.1722]], "relaxed_in": "r²SCAN", "starting_structure": "a calculated one from the Open Quantum Materials Database"}, "values": {"magnetic_order": "antiferromagnetic", "kind_of_order_is_decided_in_this_method": false, "net_moment_μB_per_formula_unit": 0.0, "site_moments_μB": {"Ti3": [0.43, -0.43]}, "list_of_orders": [{"order": "the ground state's order (spins opposed in all of the Ti3–Ti3 pairs at 3.14 Å and none at 9.25 Å)", "energy_meV_per_magnetic_atom": -2.2}, {"order": "spins opposed in all of the Ti3–Ti3 pairs at 3.14 Å and all at 9.25 Å", "energy_meV_per_magnetic_atom": -2.1}, {"order": "no moments", "energy_meV_per_magnetic_atom": 0}]}, "ground_state": {"method": "r²SCAN", "program": "dft", "energy_above_hull_meV_per_atom": 68}, "notes_on_the_results": {"notes": ["By their coarse meshes of k-points, the list's energies can be several meV off.", "The magnetic order is undecided, since the lowest states are too close to rank with confidence. The values are for one of them. Spins are opposed in all of the Ti3–Ti3 pairs at 3.14 Å and in none at 4.44 Å. The spins form alternating (110) layers, 2.2 Å apart. Only some starts reach its moments, and DFT often gives such a metal moments that the real one lacks, so this one's may not be real.", "This is the lowest state found from eight collinear starts. The list's distances and energies, per magnetic atom, are from rougher runs with fewer k-points, on the structure relaxed from parallel spins. With the full k-points, and relaxed only where that promised a gain, this state lies 2.4 meV per magnetic atom below the state without moments. Relaxing this order promised next to no gain, so its structure is the one to which the parallel start relaxed. The atoms that count as magnetic here are 1/3 of the Ti."]}}